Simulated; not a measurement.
{"formula": "Ni3RuPt", "space_group": "P-1", "property": "Mössbauer parameters", "of": {"nucleus": "99Ru"}, "method": {"name": "r²SCAN", "program": "dft", "known_error": "In our tests its isomer shifts missed 11 measured ones by 0.06 mm/s on average, of a range of 1.9."}, "notes": ["The parameters are for atoms at rest. Velocities are for the γ ray of 89.4 keV. The coupling is eQVzz, for the excited level's tabulated quadrupole moment Q of +231 mb (Stone, IAEA, INDC(NDS)-0833, 2021).", "The hyperfine field rests on the calculated magnetic order, leaves out its orbital and dipolar parts, which can be as large, and isn't given as a value. In our tests on two oxides, with parallel spins, it was 0.9 and 2.9 times the measured one.", "The isomer shift is against Ru metal, from the density at the nucleus by a straight line that is fitted to the measured shifts of 11 sites. Four of those are complex ions, which we calculated in salts of our own choice. We haven't compared this nucleus's calculated couplings with measured ones.", "Spin–orbit coupling is left out, which can move the gradients at and beside Pt. In our tests it moved some heavy elements' by next to nothing, and Bi's in Bi₂Se₃ by over half.", "The gradients are those of the magnetic state, whose order, uneven filling of the orbitals or slight distortion can give a site a gradient or an asymmetry that the structure's symmetry forbids.", "The remaining notes are on the crystal's structure and ground state.", "The magnetic orders were compared without spin–orbit coupling, which is strong on Ru, and can change which is lowest.", "r²SCAN can give a metal moments that are too large, or that the real one lacks, and can choose the wrong order."], "structure": {"cell": {"a": 4.459, "b": 4.53, "c": 6.837, "alpha": 109.34, "beta": 102.81, "gamma": 99.16}, "sites": [["Ni", "2i", 0.2379, 0.3963, 0.0511], ["Ni", "2i", 0.2419, 0.0043, 0.247], ["Ni", "2i", 0.2525, 0.5976, 0.4503], ["Ru", "2i", 0.2569, 0.8047, 0.8578], ["Pt", "2i", 0.2618, 0.2082, 0.6535]], "relaxed_in": "r²SCAN", "starting_structure": "a calculated one from the Alexandria database"}, "values": {"sites": {"Ru": {"isomer_shift_mm_per_s": -0.1, "quadrupole_coupling_mm_per_s": 0.26, "Vzz_1e21_V_per_m2": 3.32, "asymmetry": 0.5, "Vzz_axis": "towards a neighbouring Ni", "contact_hyperfine_field_T": null}}}, "ground_state": {"method": "r²SCAN", "program": "dft", "energy_above_hull_meV_per_atom": 104, "magnetic_order": "ferromagnetic"}, "notes_on_the_results": {"notes": ["At Ru the calculation gives a contact hyperfine field of −38.4 T, counted as positive along the crystal's net spin moment.", "By Löwdin's projections, Ru's d orbitals hold 7.35 electrons, and dxy + dx²−y² − (dxz + dyz)/2 − dz² is +0.08, with z along the axis of Vzz. These counts move charge from anions to cations, so they compare only between sites with like neighbours, and to about 0.03 electron. A positive imbalance makes Vzz more positive, but uneven p orbitals, which aren't counted, often outweigh it."]}, "run_times": {"this_property": ["r²SCAN single point with electric field gradients (10 atoms, 3,564 k-points, spin-polarised): 7.9 min on 32 vCPUs (Intel Xeon).", "r²SCAN single point with electric field gradients (10 atoms, 1,764 k-points, spin-polarised): 10 min on 16 vCPUs (Intel Xeon).", "r²SCAN single point (10 atoms, 960 k-points, spin-polarised): 2.2 min on 16 vCPUs (AMD EPYC).", "Together these used 7.6 vCPU-hours."]}}